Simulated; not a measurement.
{"formula": "Na4Mn2O5", "space_group": "Fddd", "property": "magnetic ground state among collinear orders", "method": {"name": "r²SCAN+U (U = 1.7 eV on Mn)", "program": "dft", "known_error": "On oxides and halides with a U in our tests, it told rightly whether a magnet has a net moment or is an antiferromagnet in 158 of 184, missed measured ordered moments by 0.3 μB on average, and gave an order to 10 of 11 that really have none. Its competing phases and elements may have used one too. Put on one zero, their energies agreed within 0.13 meV per atom in nine of ten, but about one magnetic run in fifty ended in another state."}, "notes": ["The moments are spins alone, and a site's is that within a sphere whose radius is about 0.4 of its atom's shortest bond.", "In our tests on oxides, the gap in r²SCAN with a U missed measured ones by 0.5 eV on average, and was about as often too wide as too narrow."], "caution": "Some of these results are doubtful; see the notes after them.", "values": {"magnetic_order": "antiferromagnetic", "kind_of_order_is_decided_in_this_method": true, "net_moment_μB_per_formula_unit": 0.0, "site_moments_μB": {"Mn": [3.24, -3.24]}, "list_of_orders": [{"order": "the ground state's order (spins opposed in all of the Mn–Mn pairs at 2.92 Å, all at 4.17 Å and all at 5.41 Å)", "energy_meV_per_magnetic_atom": -102}, {"order": "spins opposed in all of the Mn–Mn pairs at 2.92 Å, all at 4.17 Å and half at 5.41 Å", "energy_meV_per_magnetic_atom": -102}, {"order": "spins opposed in all of the Mn–Mn pairs at 2.92 Å, all at 4.17 Å and none at 5.41 Å", "energy_meV_per_magnetic_atom": -102}, {"order": "spins opposed in half of the Mn–Mn pairs at 2.92 Å, all at 4.17 Å and 3/4 at 5.41 Å", "energy_meV_per_magnetic_atom": -84}, {"order": "parallel spins", "energy_meV_per_magnetic_atom": 0}]}, "structure": {"origin_choice": 2, "cell": {"a": 5.738, "b": 9.353, "c": 19.584}, "sites": [["Na", "32h", 0.1214, 0.3746, 0.4651], ["Mn", "16f", 0.125, 0.3462, 0.125], ["O", "8a", 0.125, 0.125, 0.125], ["O", "16g", 0.125, 0.125, 0.3096], ["O", "16g", 0.125, 0.125, 0.4414]], "relaxed_in": "r²SCAN+U (U = 1.7 eV on Mn)", "starting_structure": "a measured one from the Crystallography Open Database"}, "ground_state": {"method": "r²SCAN+U", "program": "dft", "energy_above_hull_meV_per_atom": 0}, "notes_on_the_results": {"notes": ["By their coarse meshes of k-points, the list's energies can be several meV off.", "Spins are opposed in all of the Mn–Mn pairs at 2.92 Å and in all at 4.14 Å. The spins form (111) layers 0.9 to 1.5 Å apart, two up and two down. The pairs that O bridges at over 140° are Mn–O–Mn at 4.14 Å (180°), all opposed.", "This is the lowest state found from 12 collinear starts. The list's distances and energies, per Mn, are from rougher runs with fewer k-points, on the structure relaxed from parallel spins. With the two compared states relaxed and with the full k-points, this state lies 104 meV per Mn below parallel spins. The list leaves out further states, from −65 up.", "The electrons with a U may settle in several states, and this is the lowest that a search found in this cell."]}}